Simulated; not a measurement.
{"formula": "La3Co4Al2", "space_group": "C2/m", "property": "magnetic ground state among collinear orders", "method": {"name": "r²SCAN", "program": "dft", "known_error": "On metals of V to Ni other than oxides and halides in our tests, it told rightly whether a magnet has a net moment or is an antiferromagnet in 82 of 96, made strong magnets' net moments 14% too large on average, and gave moments to 13 of 22 that have no magnetic order. Its competing phases and elements may have used any of our builds. Put on one zero, their energies agreed within 0.13 meV per atom in nine of ten, but about one magnetic run in fifty ended in another state."}, "notes": ["The moments are spins alone, and a site's is that within a sphere whose radius is about 0.4 of its atom's shortest bond.", "A label such as La1 counts that element's sites, in the structure's order.", "Moments that are too large can reverse the polarisation's sign, as they do in iron.", "r²SCAN puts the magnetic metals Cr, Fe and Co too low in energy beside many of their compounds, so one that has been made can seem unstable, most of all where that element is among its competing phases.", "In our tests r²SCAN made most magnetic metals' net moments too large, a few by over half. A weak moment can be several times too large, and even a large one may not be real."], "caution": "Some of these results are doubtful; see the notes after them.", "structure": {"cell": {"a": 10.771, "b": 4.281, "c": 8.2, "beta": 102.43}, "sites": [["La", "2a", 0, 0, 0], ["La", "4i", 0.372, 0, 0.6185], ["Co", "4i", 0.0777, 0, 0.6331], ["Co", "4i", 0.2343, 0, 0.9204], ["Al", "4i", 0.3302, 0, 0.2178]], "relaxed_in": "r²SCAN", "starting_structure": "a calculated one from the Open Quantum Materials Database"}, "values": {"magnetic_order": "ferromagnetic", "kind_of_order_is_decided_in_this_method": false, "net_moment_μB_per_formula_unit": 5.41, "magnetisation_T": 0.34, "site_moments_μB": {"La1": -0.05, "La2": -0.08, "Co1": 1.52, "Co2": 1.6}, "spin_polarisation_at_fermi_level_percent": -4, "list_of_orders": [{"order": "parallel spins", "energy_meV_per_magnetic_atom": 0}, {"order": "spins opposed in none of the Co1–Co1 pairs at 2.45 Å, none of the Co2–Co2 pairs at 2.49 Å, all of the Co1–Co1 pairs at 5.16 Å and all of the Co1–Co2 pairs at 5.48 Å", "energy_meV_per_magnetic_atom": 5.2}, {"order": "spins opposed in none of the Co1–Co1 pairs at 2.45 Å, half of the Co2–Co2 pairs at 2.49 Å, half of the Co1–Co1 pairs at 5.16 Å and all of the Co1–Co2 pairs at 5.48 Å", "energy_meV_per_magnetic_atom": 60}, {"order": "spins opposed in all of the Co1–Co1 pairs at 2.45 Å, none of the Co2–Co2 pairs at 2.49 Å, none of the Co1–Co1 pairs at 5.16 Å and all of the Co1–Co2 pairs at 5.48 Å", "energy_meV_per_magnetic_atom": 86}]}, "ground_state": {"method": "r²SCAN", "program": "dft", "energy_above_hull_meV_per_atom": 100}, "notes_on_the_results": {"notes": ["By their coarse meshes of k-points, the list's energies can be several meV off.", "The polarisation is averaged over about 0.1 eV, and is negative since it favours the minority spin.", "The magnetic order is undecided, since the lowest states are too close to rank with confidence. One of them has opposed spins and no net moment, and the values are for another.", "This is the lowest state found from 26 collinear starts. The list's distances and energies, per Co, are from rougher runs with fewer k-points, on the structure relaxed from parallel spins. With the two compared states relaxed and with the full k-points, the best other state lies 0.7 meV per Co higher. The list leaves out further states, from +68 up."]}}